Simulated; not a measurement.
{"material": "amorphous SiO₂/largely crystalline HfO₂ with an oxide layer of 50% Ge and 50% Y", "family": "dipole layers between amorphous silica and largely crystalline hafnia", "design": {"dopant": "Y", "codopant": "Ge", "share": 50}, "added_cations_1e14_per_cm2": {"Ge": 3.63, "Y": 3.63}, "method": "Learned potentials made this structure. NEP89 quenched the two films, and PET-MAD relaxed them, and then, with every mass set to 25 u, melted the middle of the stack at 5000 K, held it at 3200 K for 4.5 ps, cooled it to 1400 K in 9 ps and then to 100 K, and relaxed it. r²SCAN at 500 eV (PAW, Γ point, dipole correction) then relaxed it for up to 12 steps, towards 0.12 eV/Å. Atoms tagged 0 stayed where the potentials put them, and those tagged 2 moved as one body. The undoped stacks' and crystalline oxides' values were calculated beforehand in the DFT code, with the same PAW files. A threshold shift is the vacuum step of a blank, which is the same stack with a layer of HfO₂, less this stack's.", "check_against_measurements": "This method missed its check: for six elements, differences between mean shifts were 0.32 V off, where 0.25 was allowed and predicting no change gives 0.44. That supports a large change's direction, and not its size. The other quantities are unchecked. No measured shift was compared for Ge. Measured with Y alone, in other stacks: −0.14 V for 0.1 nm of its oxide, and −0.22 V for 0.7 nm (Zheng et al., IEEE Transactions on Electron Devices, 2022).", "limits": "There is no silicon channel, gate metal or fixed charge, and the layer was put at the interface by hand. The potentials have no explicit long-range electrostatics. PET-MAD's energies favour large dipoles more than r²SCAN's do, so it probably exaggerates differences between layers. The slab's free faces can set its gap. The melt's height is fixed by an assumed volume for each oxide, which the added thickness mostly repeats.", "note": "This is one small glass. Its step scatters from glass to glass by 0.6 to 1.2 V, depending on the layer, so only the mean of many is a prediction. A state's shares are as the DFT code divides it among the atoms, and another division would give other shares.", "zero_of_the_shifts": "The blank only adds HfO₂ to HfO₂, which should shift nothing, yet its vacuum step lies 0.26 ± 0.05 V from that of the stack with no layer, for an unknown cause. So the zero of these shifts is unsure by about that much, and those from the blank were mostly more negative than the measured ones. This layer's mean shift is negative from the blank and positive from the stack with no layer, so the calculation doesn't show which way it moves a threshold.", "threshold_shift_of_all_cells_V": {"mean": -0.162, "standard_error": 0.073, "cells": 127, "mean_from_the_stack_with_no_layer": 0.098}, "r2SCAN": {"vacuum_step_hafnia_less_silica_eV": -1.125, "slab_gap_eV": 3.796, "highest_filled_state_shares": {"O": 0.92, "Si": 0.0, "Hf": 0.03, "Ge": 0.0, "Y": 0.04}, "lowest_empty_state_shares": {"O": 0.63, "Si": 0.06, "Hf": 0.11, "Ge": 0.17, "Y": 0.03}, "threshold_shift_V": -0.874, "largest_force_left_eV_per_angstrom": 0.085, "dopants": {"Ge": {"effective_coordination_number": 4.15, "oxygen_bond_angstrom": 1.774, "share_of_its_oxygens_on_Si": 0.31, "share_of_its_oxygens_on_Hf": 0.69}, "Y": {"effective_coordination_number": 5.47, "oxygen_bond_angstrom": 2.252, "share_of_its_oxygens_on_Si": 0.05, "share_of_its_oxygens_on_Hf": 0.95}}, "Si_O_Si_bridges": 44, "oxygens_on_one_Si": 8, "O_O_bonds": 0}, "HSE06_on_that_structure": {"vacuum_step_hafnia_less_silica_eV": -1.192, "slab_gap_eV": 4.837}, "structure_from_the_learned_potentials": {"cell_angstrom": [10.5, 10.5, 29.0], "elements": "O O O O Si O O Si O O O Si O O Si O O Si O O O O O O O O O O Si O Si O Si O O Si O Si O O O O Si O Si O O Si O O Si Si Si O O Si O O O O O Si Si O Si Si O Si Si Si O O O O O O O O O O O Hf Hf O Hf Hf O O O O O O O O O O O O O Hf O Hf O Hf O O O Hf O O O O Hf O O O O O Hf O Hf O Hf Hf Hf Hf Hf Hf Hf Hf O O O Hf Hf O O Hf O O O Hf O Hf O O O Ge O O O Ge O O Ge O O O Y O Ge O Y O Y Y", "tags": "1011110101001111001100110100100110001000100101010101011100000001010010011121111122212121112221212222221212111222111122121121111121221222222211121111111111111111111111", "positions_angstrom": [[1.298, 1.794, 9.951], [8.316, 8.392, 5.359], [5.662, 3.656, 11.468], [10.407, 3.424, 12.341], [9.043, 3.467, 11.437], [8.234, 4.785, 11.941], [6.318, 6.711, 5.181], [2.658, 2.094, 10.836], [1.421, 1.264, 5.434], [6.233, 0.638, 10.423], [6.534, 1.057, 5.859], [5.37, 5.598, 5.872], [4.071, 9.642, 10.095], [4.218, 5.138, 9.565], [8.686, 8.807, 11.381], [6.215, 4.398, 14.198], [9.181, 1.003, 5.501], [1.27, 0.757, 8.731], [8.099, 10.114, 12.108], [8.174, 2.13, 11.596], [0.269, 9.429, 5.635], [5.67, 9.144, 5.667], [8.02, 7.465, 12.009], [3.164, 7.488, 8.909], [2.613, 5.385, 7.475], [6.444, 6.047, 10.468], [7.86, 4.992, 8.037], [8.038, 2.604, 7.217], [5.174, 5.131, 10.849], [3.978, 0.631, 5.635], [2.709, 4.539, 6.091], [9.033, 6.227, 9.912], [2.731, 8.749, 9.871], [3.137, 3.019, 6.388], [5.168, 0.045, 7.933], [8.206, 8.943, 8.259], [1.516, 9.718, 9.328], [0.126, 0.5, 6.018], [1.202, 4.577, 5.499], [2.591, 0.856, 7.804], [2.454, 3.663, 11.312], [9.595, 8.329, 7.681], [6.825, 8.054, 5.942], [0.754, 6.146, 11.776], [2.78, 1.459, 6.304], [3.958, 1.774, 9.883], [8.992, 4.563, 5.697], [7.926, 6.136, 11.108], [10.44, 6.802, 5.707], [4.841, 1.025, 15.336], [10.389, 5.257, 6.18], [0.981, 7.74, 12.172], [3.793, 6.082, 8.316], [10.271, 8.648, 11.558], [9.431, 3.668, 9.86], [7.149, 0.887, 11.748], [3.939, 5.173, 5.203], [8.042, 10.459, 7.694], [7.034, 8.044, 7.571], [0.086, 0.824, 7.63], [4.993, 6.322, 7.273], [9.786, 8.22, 6.065], [7.77, 4.099, 6.687], [8.211, 8.951, 9.845], [9.235, 4.966, 8.906], [4.864, 0.43, 9.525], [6.305, 4.276, 6.029], [5.329, 0.082, 6.31], [5.24, 4.163, 12.993], [7.97, 1.132, 6.582], [10.423, 5.112, 7.814], [2.303, 8.193, 11.343], [1.744, 7.147, 19.708], [9.89, 1.555, 18.175], [5.74, 7.055, 23.765], [7.105, 3.547, 20.11], [4.552, 3.556, 20.168], [1.864, 3.441, 19.936], [4.966, 0.052, 20.135], [7.718, 0.685, 15.873], [8.502, 1.803, 22.003], [1.782, 8.8, 23.392], [4.368, 0.052, 22.292], [2.451, 10.282, 15.205], [9.616, 3.553, 22.292], [5.998, 5.194, 19.685], [5.78, 5.298, 21.809], [3.664, 4.092, 16.196], [4.633, 7.079, 20.112], [4.019, 3.179, 13.571], [8.182, 7.049, 23.818], [2.93, 0.051, 23.816], [3.253, 5.302, 22.004], [4.566, 5.145, 18.261], [0.489, 7.053, 23.764], [4.502, 1.933, 18.176], [5.74, 3.551, 23.767], [0.532, 8.799, 21.806], [2.93, 3.551, 23.819], [1.782, 5.301, 23.391], [8.181, 0.05, 23.816], [7.034, 8.8, 23.393], [1.813, 4.981, 13.895], [1.782, 1.799, 23.392], [9.88, 3.499, 20.044], [0.53, 5.302, 21.805], [9.903, 0.017, 20.215], [0.55, 8.803, 19.674], [9.759, 7.116, 20.184], [3.253, 1.802, 22.003], [8.504, 8.8, 22.003], [8.502, 5.302, 22.002], [1.002, 9.021, 15.536], [9.527, 5.507, 18.355], [4.853, 6.869, 16.209], [4.583, 8.831, 17.971], [8.181, 3.552, 23.819], [5.78, 1.793, 21.81], [6.134, 8.282, 16.549], [0.53, 1.792, 21.808], [3.19, 3.57, 18.426], [6.993, 9.419, 18.18], [7.033, 1.799, 23.394], [5.766, 8.719, 19.699], [5.846, 1.932, 19.696], [0.654, 5.331, 19.638], [0.744, 1.688, 19.673], [8.552, 3.435, 18.426], [4.367, 3.552, 22.296], [8.566, 0.066, 17.615], [2.93, 7.051, 23.817], [5.781, 8.799, 21.809], [1.886, 2.038, 17.695], [9.618, 0.052, 22.29], [7.033, 5.301, 23.394], [3.253, 8.801, 22.002], [0.49, 3.553, 23.761], [4.368, 7.053, 22.293], [5.74, 0.052, 23.765], [0.489, 0.051, 23.764], [9.199, 3.424, 16.548], [3.338, 1.101, 14.011], [6.19, 9.193, 14.813], [9.618, 7.052, 22.29], [7.026, 4.667, 17.942], [7.729, 7.143, 16.84], [1.826, 8.493, 17.201], [2.833, 3.884, 14.743], [9.552, 8.637, 18.179], [4.544, 5.541, 12.328], [10.181, 10.371, 16.082], [8.637, 7.056, 18.46], [6.24, 1.069, 13.117], [1.024, 8.033, 13.772], [1.256, 4.555, 12.26], [1.868, 10.424, 19.389], [1.938, 2.357, 14.749], [1.875, 5.139, 18.03], [3.261, 0.18, 17.693], [7.435, 1.575, 18.505], [6.402, 0.424, 14.788], [7.13, 7.032, 19.471], [0.195, 2.079, 16.182], [2.781, 1.104, 12.12], [3.241, 6.935, 18.079], [5.802, 4.955, 16.246]]}, "structure_after_r2SCAN": {"cell_angstrom": [10.5, 10.5, 29.0], "elements": "O O O O Si O O Si O O O Si O O Si O O Si O O O O O O O O O O Si O Si O Si O O Si O Si O O O O Si O Si O O Si O O Si Si Si O O Si O O O O O Si Si O Si Si O Si Si Si O O O O O O O O O O O Hf Hf O Hf Hf O O O O O O O O O O O O O Hf O Hf O Hf O O O Hf O O O O Hf O O O O O Hf O Hf O Hf Hf Hf Hf Hf Hf Hf Hf O O O Hf Hf O O Hf O O O Hf O Hf O O O Ge O O O Ge O O Ge O O O Y O Ge O Y O Y Y", "tags": "1011110101001111001100110100100110001000100101010101011100000001010010011121111122212121112221212222221212111222111122121121111121221222222211121111111111111111111111", "positions_angstrom": [[1.268, 1.842, 9.891], [8.316, 8.392, 5.359], [5.79, 3.526, 11.183], [10.434, 3.414, 12.303], [9.063, 3.461, 11.413], [8.254, 4.778, 11.911], [6.318, 6.711, 5.181], [2.644, 2.056, 10.768], [1.421, 1.264, 5.434], [6.284, 0.62, 10.342], [6.534, 1.057, 5.859], [5.37, 5.598, 5.872], [4.105, 9.62, 10.1], [4.231, 5.13, 9.546], [8.695, 8.793, 11.371], [6.431, 3.931, 13.946], [9.181, 1.003, 5.501], [1.27, 0.757, 8.731], [8.138, 10.122, 12.07], [8.234, 2.106, 11.544], [0.269, 9.429, 5.635], [5.67, 9.144, 5.667], [8.032, 7.454, 12.009], [3.166, 7.482, 8.924], [2.613, 5.385, 7.475], [6.459, 6.056, 10.45], [7.86, 4.992, 8.037], [8.038, 2.604, 7.217], [5.247, 5.05, 10.778], [3.978, 0.631, 5.635], [2.709, 4.539, 6.091], [9.04, 6.233, 9.898], [2.748, 8.748, 9.889], [3.137, 3.019, 6.388], [5.168, 0.045, 7.933], [8.206, 8.943, 8.259], [1.542, 9.733, 9.348], [0.126, 0.5, 6.018], [1.202, 4.577, 5.499], [2.591, 0.856, 7.804], [2.48, 3.624, 11.231], [9.595, 8.329, 7.681], [6.825, 8.054, 5.942], [0.776, 6.114, 11.641], [2.78, 1.459, 6.304], [3.968, 1.751, 9.849], [8.992, 4.563, 5.697], [7.938, 6.136, 11.095], [10.44, 6.802, 5.707], [4.762, 0.613, 15.145], [10.389, 5.257, 6.18], [0.97, 7.685, 12.13], [3.793, 6.082, 8.316], [10.281, 8.621, 11.524], [9.449, 3.67, 9.841], [7.19, 0.88, 11.665], [3.939, 5.173, 5.203], [8.042, 10.459, 7.694], [7.034, 8.044, 7.571], [0.086, 0.824, 7.63], [4.993, 6.322, 7.273], [9.786, 8.22, 6.065], [7.77, 4.099, 6.687], [8.208, 8.928, 9.84], [9.235, 4.966, 8.906], [4.881, 0.414, 9.514], [6.305, 4.276, 6.029], [5.329, 0.082, 6.31], [5.406, 3.807, 12.773], [7.97, 1.132, 6.582], [10.423, 5.112, 7.814], [2.315, 8.197, 11.366], [1.849, 6.994, 19.306], [10.007, 1.618, 17.723], [5.782, 6.963, 23.246], [7.204, 3.474, 19.706], [4.625, 3.498, 19.665], [1.971, 3.426, 19.44], [5.005, -0.042, 19.586], [7.714, 0.743, 15.706], [8.544, 1.712, 21.484], [1.824, 8.709, 22.872], [4.41, -0.04, 21.773], [2.217, 10.108, 14.934], [9.658, 3.462, 21.773], [6.095, 5.097, 19.215], [5.822, 5.207, 21.29], [3.899, 3.974, 15.795], [4.711, 7.013, 19.616], [4.131, 2.875, 13.277], [8.223, 6.958, 23.298], [2.972, -0.04, 23.297], [3.295, 5.21, 21.485], [4.681, 5.13, 17.782], [0.531, 6.962, 23.244], [4.639, 1.892, 17.698], [5.782, 3.459, 23.248], [0.574, 8.708, 21.287], [2.972, 3.459, 23.3], [1.823, 5.209, 22.872], [8.223, -0.041, 23.296], [7.076, 8.709, 22.874], [1.966, 4.914, 13.723], [1.824, 1.708, 22.872], [9.979, 3.422, 19.596], [0.572, 5.21, 21.286], [9.8, -0.233, 19.461], [0.72, 8.674, 19.103], [9.822, 7.09, 19.625], [3.295, 1.711, 21.484], [8.546, 8.709, 21.483], [8.543, 5.211, 21.482], [0.803, 8.832, 15.51], [9.584, 5.35, 17.902], [4.916, 6.853, 15.686], [4.736, 8.742, 17.501], [8.223, 3.461, 23.3], [5.822, 1.702, 21.29], [6.234, 8.2, 16.093], [0.572, 1.701, 21.288], [3.335, 3.521, 17.909], [7.215, 9.197, 17.778], [7.075, 1.708, 22.874], [5.884, 8.619, 19.224], [5.939, 1.871, 19.232], [0.758, 5.226, 19.137], [0.892, 1.694, 19.169], [8.655, 3.324, 17.973], [4.409, 3.461, 21.776], [8.756, -0.044, 17.447], [2.972, 6.959, 23.298], [5.823, 8.708, 21.29], [2.007, 1.946, 17.282], [9.66, -0.039, 21.771], [7.075, 5.21, 22.874], [3.295, 8.71, 21.483], [0.532, 3.462, 23.242], [4.41, 6.962, 21.773], [5.782, -0.039, 23.246], [0.531, -0.04, 23.244], [9.252, 3.401, 16.074], [3.265, 0.819, 13.821], [6.473, 9.153, 14.408], [9.66, 6.96, 21.771], [7.047, 4.416, 17.497], [7.687, 6.864, 16.383], [1.9, 8.591, 17.145], [3.001, 3.717, 14.399], [9.795, 8.325, 17.407], [4.701, 5.279, 12.32], [10.115, 10.334, 15.789], [8.72, 6.905, 17.954], [6.233, 1.099, 12.974], [0.936, 7.856, 13.742], [1.282, 4.535, 12.146], [1.943, 10.419, 19.117], [2.019, 2.258, 14.461], [1.978, 5.091, 17.509], [3.404, 0.104, 17.41], [7.586, 1.42, 18.244], [6.456, 0.39, 14.609], [7.225, 6.884, 19.001], [0.168, 2.005, 15.687], [2.672, 0.956, 11.951], [3.372, 6.866, 17.657], [6.022, 4.986, 15.78]]}, "run_times": ["melt and quench of 2 cells with the learned potential PET-MAD, 64 runs (166 atoms): 2,985 to 5,822 s each on 4 vCPUs (AMD EPYC, Intel Xeon).", "r²SCAN relaxation, 128 runs (166 atoms): 103 to 894 s each on 16 vCPUs (AMD EPYC, Intel Xeon).", "HSE06 single point, 4 runs (166 atoms): 470 to 863 s each on 16 vCPUs (AMD EPYC, Intel Xeon)."]}